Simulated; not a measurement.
{"series": "Wet etching of Si(OH)₃–CH₂NH₂, with 3 further water molecules", "what_changes": "the etchant", "about": "These values are gathered from the members' own records, and the series may have further members that aren't given here. A pair of members is compared in the methods that have both. The methods disagree on it if two put it in opposite orders, each by more than any stated margin, and it's otherwise too close to tell if one is within that margin. Signs are counted likewise. A percentage is null where the mean size is within the margin. Agreement between methods doesn't show that they're right.", "quantities": [{"quantity": "the free-energy barrier at 25 °C, in kJ/mol, as the largest rise from the separate reactants, their complex or an intermediate", "methods_and_checks": ["Each cluster is a free molecule, whose name gives the bond that breaks after a dash, or as atoms 1 and 2 of its SMILES, and one step's rate isn't a film's etch rate. The functionals' values are def2-TZVPD single points by PySCF 2.15.1, in SMD water unless another continuum is named, on B3LYP-D4's structures, which a learned potential proposed, and with B3LYP-D4's vibrations. Any CCSD(T) is Psi4 1.11's DLPNO, with MP2's correction to the basis limit and ωB97M-V's solvation. The separate reactants are the cluster alone, and the etchant with its waters, each at 1 mol/L but for water, which is pure. Every method's barrier is along the path whose top is the lowest found by ωB97M-V, though it may start from a minimum beside that path, and every method's highest free energy is on that same path, which needn't be the lowest by the other methods. These calculations missed their check against measurements. ωB97M-V's barriers are 13 kJ/mol (17%) off on average for molecules in water, and order 49 of 53 clearly different pairs rightly, but its differences are about as far off as the measured ones are large. Against films' etch rates it's 27 kJ/mol (30%) off for Si, Ge and their compounds, and 44 (54%) too low for metals' oxides. It orders only 24 of 35 clear pairs of films rightly, and wrongly makes nitride faster than silica in dilute HF, and Ge slower than Si in H₂O₂.", {"for": ["OH⁻", "H₃O⁺ (hydrolysis)"], "about": "Water's own path also runs in such a bath, so a barrier above water's doesn't mean that this etchant slows the step."}], "members": [{"member": "water", "note": "Associative.", "ωB97M-V": 100.8, "PBE0-D3(BJ)": 106.6, "r²SCAN-D4": 104.5, "LC-ωPBE-D3(BJ)": 110.7, "CCSD(T)": 104.7, "ωB97M-V in C-PCM": 98.0}, {"member": "OH⁻", "note": "Associative.", "ωB97M-V": 100.4, "PBE0-D3(BJ)": 109.0, "r²SCAN-D4": 104.3, "LC-ωPBE-D3(BJ)": 107.7, "CCSD(T)": 102.9, "ωB97M-V in C-PCM": 103.6}, {"member": "H₃O⁺ (hydrolysis)", "note": "Associative.", "ωB97M-V": 159.7, "PBE0-D3(BJ)": 160.3, "r²SCAN-D4": 151.7, "LC-ωPBE-D3(BJ)": 167.0, "CCSD(T)": 165.8, "ωB97M-V in C-PCM": 162.2}, {"member": "HF", "note": "Associative.", "ωB97M-V": 110.1, "PBE0-D3(BJ)": 118.6, "r²SCAN-D4": 114.3, "LC-ωPBE-D3(BJ)": 125.6, "CCSD(T)": 107.9, "ωB97M-V in C-PCM": 103.5}, {"member": "F⁻", "note": "Associative.", "ωB97M-V": 112.1, "PBE0-D3(BJ)": 112.1, "r²SCAN-D4": 103.3, "LC-ωPBE-D3(BJ)": 126.7, "CCSD(T)": 113.4, "ωB97M-V in C-PCM": 106.3}, {"member": "HF₂⁻", "note": "Associative. Its record lists a doubt.", "ωB97M-V": 104.7, "PBE0-D3(BJ)": 114.3, "r²SCAN-D4": 109.5, "LC-ωPBE-D3(BJ)": 120.3, "CCSD(T)": 105.5, "ωB97M-V in C-PCM": 99.3}], "agreement": {"margin": 4.0, "all methods": {"on_each_member's_sign": {"agree": 6, "disagree": 0}, "on_each_pair's_order": {"agree": 5, "disagree": 3, "too_close_to_tell": 7}}, "PBE0-D3(BJ) against ωB97M-V": {"on_each_member's_sign": {"agree": 6, "disagree": 0}, "on_each_pair's_order": {"agree": 10, "disagree": 0, "too_close_to_tell": 5}, "mean_difference": 5.52, "mean_absolute_difference_as_percent_of_the_mean_size": 4.8, "mean_absolute_difference_in_changes_between_members_as_percent_of_their_mean_size": 22.2}, "r²SCAN-D4 against ωB97M-V": {"on_each_member's_sign": {"agree": 6, "disagree": 0}, "on_each_pair's_order": {"agree": 9, "disagree": 1, "too_close_to_tell": 5}, "mean_difference": -0.0333, "mean_absolute_difference_as_percent_of_the_mean_size": 4.9, "mean_absolute_difference_in_changes_between_members_as_percent_of_their_mean_size": 31.2}, "LC-ωPBE-D3(BJ) against ωB97M-V": {"on_each_member's_sign": {"agree": 6, "disagree": 0}, "on_each_pair's_order": {"agree": 12, "disagree": 0, "too_close_to_tell": 3}, "mean_difference": 11.7, "mean_absolute_difference_as_percent_of_the_mean_size": 10.2, "mean_absolute_difference_in_changes_between_members_as_percent_of_their_mean_size": 21.1}, "CCSD(T) against ωB97M-V": {"on_each_member's_sign": {"agree": 6, "disagree": 0}, "on_each_pair's_order": {"agree": 9, "disagree": 0, "too_close_to_tell": 6}, "mean_difference": 2.07, "mean_absolute_difference_as_percent_of_the_mean_size": 2.4, "mean_absolute_difference_in_changes_between_members_as_percent_of_their_mean_size": 15.5}, "ωB97M-V in C-PCM against ωB97M-V": {"on_each_member's_sign": {"agree": 6, "disagree": 0}, "on_each_pair's_order": {"agree": 9, "disagree": 1, "too_close_to_tell": 5}, "mean_difference": -2.48, "mean_absolute_difference_as_percent_of_the_mean_size": 3.8, "mean_absolute_difference_in_changes_between_members_as_percent_of_their_mean_size": 22.8}}}, {"quantity": "the path's highest free energy above the separate reactants at 25 °C, in kJ/mol", "methods_and_checks": ["Each cluster is a free molecule, whose name gives the bond that breaks after a dash, or as atoms 1 and 2 of its SMILES, and one step's rate isn't a film's etch rate. The functionals' values are def2-TZVPD single points by PySCF 2.15.1, in SMD water unless another continuum is named, on B3LYP-D4's structures, which a learned potential proposed, and with B3LYP-D4's vibrations. Any CCSD(T) is Psi4 1.11's DLPNO, with MP2's correction to the basis limit and ωB97M-V's solvation. The separate reactants are the cluster alone, and the etchant with its waters, each at 1 mol/L but for water, which is pure. Every method's barrier is along the path whose top is the lowest found by ωB97M-V, though it may start from a minimum beside that path, and every method's highest free energy is on that same path, which needn't be the lowest by the other methods. These calculations missed their check against measurements. ωB97M-V's barriers are 13 kJ/mol (17%) off on average for molecules in water, and order 49 of 53 clearly different pairs rightly, but its differences are about as far off as the measured ones are large. Against films' etch rates it's 27 kJ/mol (30%) off for Si, Ge and their compounds, and 44 (54%) too low for metals' oxides. It orders only 24 of 35 clear pairs of films rightly, and wrongly makes nitride faster than silica in dilute HF, and Ge slower than Si in H₂O₂.", {"for": ["OH⁻", "H₃O⁺ (hydrolysis)"], "about": "Water's own path also runs in such a bath, so a barrier above water's doesn't mean that this etchant slows the step."}], "members": [{"member": "water", "ωB97M-V": 100.8, "PBE0-D3(BJ)": 101.5, "r²SCAN-D4": 93.8, "LC-ωPBE-D3(BJ)": 110.7, "CCSD(T)": 104.7, "ωB97M-V in C-PCM": 98.0}, {"member": "OH⁻", "ωB97M-V": 90.1, "PBE0-D3(BJ)": 93.5, "r²SCAN-D4": 83.9, "LC-ωPBE-D3(BJ)": 102.0, "CCSD(T)": 92.8, "ωB97M-V in C-PCM": 90.2}, {"member": "H₃O⁺ (hydrolysis)", "ωB97M-V": 117.9, "PBE0-D3(BJ)": 113.6, "r²SCAN-D4": 105.1, "LC-ωPBE-D3(BJ)": 127.2, "CCSD(T)": 122.4, "ωB97M-V in C-PCM": 110.9}, {"member": "HF", "ωB97M-V": 76.8, "PBE0-D3(BJ)": 77.6, "r²SCAN-D4": 70.5, "LC-ωPBE-D3(BJ)": 88.7, "CCSD(T)": 78.2, "ωB97M-V in C-PCM": 71.6}, {"member": "F⁻", "ωB97M-V": 112.1, "PBE0-D3(BJ)": 112.1, "r²SCAN-D4": 100.8, "LC-ωPBE-D3(BJ)": 126.7, "CCSD(T)": 113.4, "ωB97M-V in C-PCM": 106.3}, {"member": "HF₂⁻", "ωB97M-V": 96.1, "PBE0-D3(BJ)": 95.2, "r²SCAN-D4": 82.1, "LC-ωPBE-D3(BJ)": 111.2, "CCSD(T)": 102.0, "ωB97M-V in C-PCM": 90.2}], "agreement": {"margin": 4.0, "all methods": {"on_each_member's_sign": {"agree": 6, "disagree": 0}, "on_each_pair's_order": {"agree": 12, "disagree": 0, "too_close_to_tell": 3}}, "PBE0-D3(BJ) against ωB97M-V": {"on_each_member's_sign": {"agree": 6, "disagree": 0}, "on_each_pair's_order": {"agree": 13, "disagree": 0, "too_close_to_tell": 2}, "mean_difference": -0.05, "mean_absolute_difference_as_percent_of_the_mean_size": 1.7, "mean_absolute_difference_in_changes_between_members_as_percent_of_their_mean_size": 16.0}, "r²SCAN-D4 against ωB97M-V": {"on_each_member's_sign": {"agree": 6, "disagree": 0}, "on_each_pair's_order": {"agree": 14, "disagree": 0, "too_close_to_tell": 1}, "mean_difference": -9.6, "mean_absolute_difference_as_percent_of_the_mean_size": 9.7, "mean_absolute_difference_in_changes_between_members_as_percent_of_their_mean_size": 22.7}, "LC-ωPBE-D3(BJ) against ωB97M-V": {"on_each_member's_sign": {"agree": 6, "disagree": 0}, "on_each_pair's_order": {"agree": 13, "disagree": 0, "too_close_to_tell": 2}, "mean_difference": 12.1, "mean_absolute_difference_as_percent_of_the_mean_size": 12.2, "mean_absolute_difference_in_changes_between_members_as_percent_of_their_mean_size": 15.6}, "CCSD(T) against ωB97M-V": {"on_each_member's_sign": {"agree": 6, "disagree": 0}, "on_each_pair's_order": {"agree": 14, "disagree": 0, "too_close_to_tell": 1}, "mean_difference": 3.28, "mean_absolute_difference_as_percent_of_the_mean_size": 3.3, "mean_absolute_difference_in_changes_between_members_as_percent_of_their_mean_size": 12.1}, "ωB97M-V in C-PCM against ωB97M-V": {"on_each_member's_sign": {"agree": 6, "disagree": 0}, "on_each_pair's_order": {"agree": 14, "disagree": 0, "too_close_to_tell": 1}, "mean_difference": -4.43, "mean_absolute_difference_as_percent_of_the_mean_size": 4.5, "mean_absolute_difference_in_changes_between_members_as_percent_of_their_mean_size": 16.4}}}, {"quantity": "the free energy of the whole reaction with the neutral reagent, between separate molecules with no explicit water at 25 °C, in kJ/mol", "methods_and_checks": ["Each cluster is a free molecule, whose name gives the bond that breaks after a dash, or as atoms 1 and 2 of its SMILES, and one step's rate isn't a film's etch rate. The functionals' values are def2-TZVPD single points by PySCF 2.15.1, in SMD water unless another continuum is named, on B3LYP-D4's structures, which a learned potential proposed, and with B3LYP-D4's vibrations. Any CCSD(T) is Psi4 1.11's DLPNO, with MP2's correction to the basis limit and ωB97M-V's solvation. The separate reactants are the cluster alone, and the etchant with its waters, each at 1 mol/L but for water, which is pure.", "Against eight measured equilibria, ωB97M-V's net reactions are 28 kJ/mol (109%) too favourable for the four in which HF replaces a borate's OH, and 6 (47%) off on average for the rest.", {"for": ["HF"], "about": "Against the NBS tables (Wagman et al., J. Phys. Chem. Ref. Data 11, Suppl. 2, 1982), ωB97M-V in SMD hydrates a lone HF 14 kJ/mol (43%) too weakly, and a water 4 kJ/mol (16%) too strongly, which by itself makes the side with HF too high."}], "members": [{"member": "water", "ωB97M-V": -118.0, "PBE0-D3(BJ)": -113.3, "r²SCAN-D4": -122.7, "LC-ωPBE-D3(BJ)": -113.5, "CCSD(T)": -119.5, "ωB97M-V in C-PCM": -118.8}, {"member": "HF", "ωB97M-V": -152.2, "PBE0-D3(BJ)": -146.1, "r²SCAN-D4": -158.9, "LC-ωPBE-D3(BJ)": -146.6, "CCSD(T)": -154.6, "ωB97M-V in C-PCM": -150.6}], "agreement": {"margin": 4.0, "all methods": {"on_each_member's_sign": {"agree": 2, "disagree": 0}, "on_each_pair's_order": {"agree": 1, "disagree": 0}}, "PBE0-D3(BJ) against ωB97M-V": {"on_each_member's_sign": {"agree": 2, "disagree": 0}, "on_each_pair's_order": {"agree": 1, "disagree": 0}, "mean_difference": 5.4, "mean_absolute_difference_as_percent_of_the_mean_size": 4.0, "mean_absolute_difference_in_changes_between_members_as_percent_of_their_mean_size": 4.1}, "r²SCAN-D4 against ωB97M-V": {"on_each_member's_sign": {"agree": 2, "disagree": 0}, "on_each_pair's_order": {"agree": 1, "disagree": 0}, "mean_difference": -5.7, "mean_absolute_difference_as_percent_of_the_mean_size": 4.2, "mean_absolute_difference_in_changes_between_members_as_percent_of_their_mean_size": 5.8}, "LC-ωPBE-D3(BJ) against ωB97M-V": {"on_each_member's_sign": {"agree": 2, "disagree": 0}, "on_each_pair's_order": {"agree": 1, "disagree": 0}, "mean_difference": 5.05, "mean_absolute_difference_as_percent_of_the_mean_size": 3.7, "mean_absolute_difference_in_changes_between_members_as_percent_of_their_mean_size": 3.2}, "CCSD(T) against ωB97M-V": {"on_each_member's_sign": {"agree": 2, "disagree": 0}, "on_each_pair's_order": {"agree": 1, "disagree": 0}, "mean_difference": -1.95, "mean_absolute_difference_as_percent_of_the_mean_size": 1.4, "mean_absolute_difference_in_changes_between_members_as_percent_of_their_mean_size": 2.6}, "ωB97M-V in C-PCM against ωB97M-V": {"on_each_member's_sign": {"agree": 2, "disagree": 0}, "on_each_pair's_order": {"agree": 1, "disagree": 0}, "mean_difference": 0.4, "mean_absolute_difference_as_percent_of_the_mean_size": 0.9, "mean_absolute_difference_in_changes_between_members_as_percent_of_their_mean_size": 7.0}}}]}